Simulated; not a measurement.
{"material": "amorphous SiO₂/largely crystalline HfO₂ with an oxide layer of 50% La and 50% Nb", "family": "dipole layers between amorphous silica and largely crystalline hafnia", "design": {"dopant": "La", "codopant": "Nb", "share": 50}, "added_cations_1e14_per_cm2": {"La": 3.63, "Nb": 3.63}, "method": "Learned potentials made this structure. NEP89 quenched the two films, and PET-MAD relaxed them, and then, with every mass set to 25 u, melted the middle of the stack at 5000 K, held it at 3200 K for 4.5 ps, cooled it to 1400 K in 9 ps and then to 100 K, and relaxed it. r²SCAN at 500 eV (PAW, Γ point, dipole correction) then relaxed it for up to 12 steps, towards 0.12 eV/Å. Atoms tagged 0 stayed where the potentials put them, and those tagged 2 moved as one body. The undoped stacks' and crystalline oxides' values were calculated beforehand in the DFT code, with the same PAW files. A threshold shift is the vacuum step of a blank, which is the same stack with a layer of HfO₂, less this stack's.", "check_against_measurements": "This method missed its check: for six elements, differences between mean shifts were 0.32 V off, where 0.25 was allowed and predicting no change gives 0.44. That supports a large change's direction, and not its size. The other quantities are unchecked. No measured shift was compared for Nb.", "limits": "There is no silicon channel, gate metal or fixed charge, and the layer was put at the interface by hand. The potentials have no explicit long-range electrostatics. PET-MAD's energies favour large dipoles more than r²SCAN's do, so it probably exaggerates differences between layers. The slab's free faces can set its gap. The melt's height is fixed by an assumed volume for each oxide, which the added thickness mostly repeats.", "note": "This is one small glass. Its step scatters from glass to glass by 0.6 to 1.2 V, depending on the layer, so only the mean of many is a prediction. A state's shares are as the DFT code divides it among the atoms, and another division would give other shares.", "zero_of_the_shifts": "The blank only adds HfO₂ to HfO₂, which should shift nothing, yet its vacuum step lies 0.26 ± 0.05 V from that of the stack with no layer, for an unknown cause. So the zero of these shifts is unsure by about that much, and those from the blank were mostly more negative than the measured ones.", "threshold_shift_of_all_cells_V": {"mean": -0.347, "standard_error": 0.067, "cells": 127, "mean_from_the_stack_with_no_layer": -0.077}, "r2SCAN": {"vacuum_step_hafnia_less_silica_eV": -1.581, "slab_gap_eV": 3.204, "highest_filled_state_shares": {"Si": 0.0, "O": 0.95, "Hf": 0.05, "Nb": 0.0, "La": 0.0}, "lowest_empty_state_shares": {"Si": 0.01, "O": 0.3, "Hf": 0.01, "Nb": 0.67, "La": 0.02}, "threshold_shift_V": -0.724, "largest_force_left_eV_per_angstrom": 0.108, "dopants": {"La": {"effective_coordination_number": 5.37, "oxygen_bond_angstrom": 2.458, "share_of_its_oxygens_on_Si": 0.45, "share_of_its_oxygens_on_Hf": 0.4}, "Nb": {"effective_coordination_number": 4.84, "oxygen_bond_angstrom": 1.942, "share_of_its_oxygens_on_Si": 0.28, "share_of_its_oxygens_on_Hf": 0.39}}, "Si_O_Si_bridges": 43, "oxygens_on_one_Si": 10, "O_O_bonds": 0}, "structure_from_the_learned_potentials": {"cell_angstrom": [10.5, 10.5, 30.0], "elements": "Si O Si Si Si O O Si O O Si O O O O O Si O Si O O O O Si O Si Si O O O O Si O O O Si Si Si O O O Si Si Si Si O Si O O O O O O Si O O Si O O O O O O O O O Si O O Si O O Hf Hf O O O O Hf O Hf O O O O O O O Hf O O O O Hf Hf O O O Hf Hf O O Hf Hf O O O Hf O O O O O O O Hf Hf O Hf O O O O O O O O Hf O Hf O Hf Hf O O Hf O Hf O Hf O Hf Hf O Nb O O La La O La O O O La O O O Nb O O O O O O O Nb Nb", "tags": "000101000001100001110101011000110100001110110110101011000011010011101011212221211122111211212222122122212211221122212211112211121211211221221111111111111111111111111111", "positions_angstrom": [[4.517, 4.554, 6.384], [3.075, 4.313, 7.077], [4.161, 9.939, 6.401], [7.172, 7.853, 12.436], [8.043, 7.101, 6.467], [4.436, 0.688, 10.358], [4.951, 3.144, 5.727], [3.866, 0.668, 8.882], [1.1, 3.578, 8.744], [8.564, 9.489, 8.832], [5.426, 1.963, 6.744], [0.298, 1.728, 12.575], [9.057, 0.585, 10.907], [9.339, 2.092, 8.472], [1.422, 2.11, 6.637], [8.844, 5.83, 5.87], [1.598, 0.598, 7.217], [3.981, 8.069, 14.356], [4.393, 1.015, 11.926], [7.634, 8.788, 11.195], [9.036, 8.365, 6.529], [6.684, 4.284, 11.772], [6.899, 2.22, 7.31], [0.726, 8.504, 12.327], [2.257, 0.732, 8.696], [5.607, 5.437, 11.34], [8.895, 9.524, 10.458], [7.51, 6.721, 7.964], [4.508, 1.939, 8.098], [8.569, 0.456, 6.575], [8.584, 7.959, 15.599], [9.368, 7.28, 14.344], [5.689, 4.797, 7.491], [4.152, 5.022, 11.811], [2.621, 10.382, 6.182], [6.006, 6.187, 8.263], [9.541, 4.578, 6.586], [8.461, 1.982, 7.091], [10.214, 8.742, 11.048], [5.786, 5.876, 9.803], [10.446, 8.406, 13.823], [9.264, 9.726, 7.365], [6.778, 3.015, 12.776], [0.754, 5.431, 15.797], [1.624, 3.633, 7.191], [2.931, 1.652, 12.23], [1.666, 0.955, 12.966], [5.227, 0.574, 5.929], [5.986, 6.828, 12.111], [0.638, 4.596, 6.326], [1.95, 0.981, 14.566], [5.017, 7.252, 7.542], [1.558, 9.891, 12.554], [5.007, 9.214, 13.862], [9.304, 4.631, 8.219], [4.519, 5.859, 5.393], [5.155, 7.275, 5.916], [0.322, 10.137, 7.41], [10.015, 5.846, 14.754], [5.153, 10.231, 15.101], [6.736, 7.377, 5.532], [1.656, 7.225, 12.273], [4.384, 8.617, 5.494], [4.37, 9.854, 8.04], [8.399, 7.017, 13.08], [9.774, 3.237, 10.684], [9.477, 1.956, 11.664], [8.979, 3.137, 6.069], [1.707, 6.74, 15.83], [10.008, 3.449, 9.104], [5.642, 1.931, 12.366], [8.269, 2.374, 12.647], [3.623, 3.049, 23.087], [1.885, 6.612, 20.454], [8.867, 1.638, 22.602], [3.626, 1.677, 24.561], [1.876, 4.167, 22.785], [1.875, 10.465, 18.938], [0.125, 3.052, 23.082], [7.203, 2.839, 20.869], [5.352, 1.483, 20.505], [0.139, 5.529, 20.662], [5.372, 1.638, 22.601], [3.621, 6.936, 24.532], [6.54, 8.751, 13.625], [0.113, 8.04, 20.889], [6.848, 9.321, 17.177], [1.878, 9.424, 22.773], [5.33, 6.605, 20.505], [5.28, 5.456, 18.697], [7.124, 4.497, 24.606], [8.828, 5.243, 18.985], [3.62, 4.494, 24.607], [0.127, 8.307, 23.053], [5.372, 5.645, 24.171], [8.872, 4.164, 22.79], [7.154, 0.329, 20.631], [3.63, 9.733, 24.591], [8.877, 0.382, 24.179], [0.17, 9.275, 19.224], [5.372, 4.165, 22.795], [0.126, 4.497, 24.6], [7.127, 8.303, 23.057], [3.57, 4.024, 19.179], [0.123, 6.937, 24.525], [5.369, 6.892, 22.579], [3.603, 2.787, 20.924], [8.853, 6.636, 20.46], [5.381, 9.421, 22.776], [1.876, 6.896, 22.575], [3.647, 0.285, 20.683], [6.939, 4.254, 16.989], [7.121, 1.679, 24.563], [0.128, 9.734, 24.591], [0.126, 1.678, 24.552], [8.867, 1.538, 20.367], [3.628, 8.304, 23.055], [7.121, 6.937, 24.534], [7.065, 4.146, 19.106], [3.609, 8.02, 20.911], [1.911, 5.276, 18.88], [1.855, 2.791, 19.018], [8.868, 6.893, 22.576], [7.13, 9.734, 24.596], [7.032, 5.527, 20.651], [3.64, 5.472, 20.695], [0.014, 0.296, 20.579], [1.875, 5.645, 24.164], [5.445, 8.047, 19.082], [7.121, 3.051, 23.088], [0.022, 2.826, 20.842], [7.134, 9.302, 19.345], [8.874, 5.645, 24.166], [3.383, 0.996, 16.783], [7.153, 8.042, 20.959], [5.379, 0.383, 24.18], [1.88, 1.64, 22.6], [0.162, 4.187, 19.109], [8.876, 9.422, 22.774], [1.879, 0.383, 24.177], [6.149, 1.839, 16.555], [1.851, 1.404, 20.45], [3.535, 9.27, 19.278], [1.868, 8.002, 18.977], [5.139, 0.366, 16.862], [5.36, 2.874, 19.074], [0.095, 9.244, 17.072], [8.748, 2.927, 16.215], [5.544, 7.155, 16.859], [4.046, 2.906, 14.661], [3.069, 5.906, 13.54], [8.806, 8.055, 18.967], [10.489, 4.696, 17.021], [0.698, 2.215, 16.537], [2.1, 9.086, 15.792], [3.94, 8.91, 17.209], [4.92, 5.502, 15.331], [6.732, 3.414, 14.359], [8.768, 9.615, 16.667], [8.819, 2.758, 18.68], [3.663, 3.612, 17.045], [8.812, 10.494, 18.576], [4.476, 10.054, 12.612], [5.327, 0.101, 18.837], [8.764, 0.558, 15.645], [1.679, 4.266, 15.039], [2.338, 2.512, 15.908], [5.289, 3.729, 15.749]]}, "structure_after_r2SCAN": {"cell_angstrom": [10.5, 10.5, 30.0], "elements": "Si O Si Si Si O O Si O O Si O O O O O Si O Si O O O O Si O Si Si O O O O Si O O O Si Si Si O O O Si Si Si Si O Si O O O O O O Si O O Si O O O O O O O O O Si O O Si O O Hf Hf O O O O Hf O Hf O O O O O O O Hf O O O O Hf Hf O O O Hf Hf O O Hf Hf O O O Hf O O O O O O O Hf Hf O Hf O O O O O O O O Hf O Hf O Hf Hf O O Hf O Hf O Hf O Hf Hf O Nb O O La La O La O O O La O O O Nb O O O O O O O Nb Nb", "tags": "000101000001100001110101011000110100001110110110101011000011010011101011212221211122111211212222122122212211221122212211112211121211211221221111111111111111111111111111", "positions_angstrom": [[4.517, 4.554, 6.384], [3.075, 4.313, 7.077], [4.161, 9.939, 6.401], [6.857, 8.139, 12.399], [8.043, 7.101, 6.467], [4.392, 0.772, 10.369], [4.951, 3.144, 5.727], [3.866, 0.668, 8.882], [1.1, 3.578, 8.744], [8.564, 9.489, 8.832], [5.426, 1.963, 6.744], [0.009, 1.903, 12.579], [8.791, 0.756, 10.876], [9.339, 2.092, 8.472], [1.422, 2.11, 6.637], [8.844, 5.83, 5.87], [1.598, 0.598, 7.217], [3.786, 8.425, 14.518], [4.141, 1.237, 11.886], [7.403, 8.986, 11.132], [9.036, 8.365, 6.529], [6.428, 4.535, 11.852], [6.899, 2.22, 7.31], [0.481, 8.775, 12.43], [2.257, 0.732, 8.696], [5.376, 5.665, 11.337], [8.716, 9.682, 10.458], [7.51, 6.721, 7.964], [4.508, 1.939, 8.098], [8.569, 0.456, 6.575], [8.2, 8.386, 15.605], [8.991, 7.66, 14.38], [5.689, 4.797, 7.491], [3.892, 5.291, 11.739], [2.621, 10.382, 6.182], [6.006, 6.187, 8.263], [9.541, 4.578, 6.586], [8.461, 1.982, 7.091], [10.026, 8.967, 11.123], [5.724, 5.973, 9.801], [10.109, 8.744, 13.865], [9.264, 9.726, 7.365], [6.509, 3.237, 12.805], [0.417, 5.869, 15.786], [1.624, 3.633, 7.191], [2.646, 1.872, 12.033], [1.438, 1.244, 12.922], [5.227, 0.574, 5.929], [5.678, 7.105, 12.069], [0.638, 4.596, 6.326], [1.769, 1.44, 14.495], [5.017, 7.252, 7.542], [1.336, 10.138, 12.712], [4.735, 9.577, 13.899], [9.304, 4.631, 8.219], [4.519, 5.859, 5.393], [5.155, 7.275, 5.916], [0.322, 10.137, 7.41], [9.635, 6.236, 14.801], [4.914, 10.703, 15.042], [6.736, 7.377, 5.532], [1.416, 7.505, 12.427], [4.384, 8.617, 5.494], [4.37, 9.854, 8.04], [8.053, 7.326, 13.115], [9.63, 3.355, 10.662], [9.207, 2.12, 11.646], [8.979, 3.137, 6.069], [1.348, 7.184, 15.865], [10.008, 3.449, 9.104], [5.342, 2.174, 12.407], [7.982, 2.576, 12.59], [3.215, 3.683, 23.03], [1.492, 7.226, 20.399], [8.458, 2.272, 22.544], [3.217, 2.31, 24.504], [1.468, 4.8, 22.727], [1.472, 11.073, 18.904], [-0.284, 3.686, 23.025], [6.81, 3.456, 20.824], [4.955, 2.082, 20.455], [-0.252, 6.158, 20.624], [4.964, 2.272, 22.544], [3.213, 7.57, 24.475], [6.239, 9.112, 13.537], [-0.299, 8.668, 20.826], [6.448, 9.843, 17.137], [1.47, 10.057, 22.716], [4.928, 7.205, 20.454], [4.881, 6.038, 18.636], [6.716, 5.131, 24.548], [8.451, 5.837, 18.944], [3.212, 5.128, 24.55], [-0.282, 8.94, 22.996], [4.964, 6.278, 24.113], [8.464, 4.798, 22.733], [6.758, 0.938, 20.579], [3.221, 10.366, 24.534], [8.468, 1.016, 24.121], [-0.224, 9.892, 19.172], [4.963, 4.798, 22.738], [-0.282, 5.131, 24.542], [6.718, 8.937, 23.0], [3.181, 4.622, 19.12], [-0.285, 7.57, 24.468], [4.961, 7.525, 22.522], [3.194, 3.404, 20.861], [8.457, 7.246, 20.4], [4.973, 10.055, 22.718], [1.468, 7.53, 22.517], [3.25, 0.9, 20.632], [6.598, 4.776, 16.957], [6.713, 2.312, 24.505], [-0.28, 10.368, 24.534], [-0.283, 2.312, 24.495], [8.463, 2.132, 20.339], [3.22, 8.938, 22.997], [6.713, 7.571, 24.476], [6.687, 4.733, 19.063], [3.205, 8.639, 20.859], [1.524, 5.879, 18.841], [1.466, 3.382, 18.94], [8.46, 7.527, 22.518], [6.722, 10.367, 24.539], [6.634, 6.141, 20.584], [3.246, 6.079, 20.642], [-0.392, 0.914, 20.527], [1.467, 6.278, 24.106], [5.043, 8.629, 19.035], [6.713, 3.684, 23.031], [-0.366, 3.442, 20.798], [6.726, 9.894, 19.301], [8.465, 6.278, 24.108], [3.074, 1.538, 16.759], [6.757, 8.659, 20.907], [4.97, 1.016, 24.122], [1.471, 2.274, 22.542], [-0.223, 4.786, 19.096], [8.468, 10.055, 22.716], [1.471, 1.016, 24.12], [5.79, 2.343, 16.58], [1.45, 2.02, 20.394], [3.135, 9.88, 19.231], [1.477, 8.608, 18.917], [4.799, 0.835, 16.81], [4.976, 3.468, 19.04], [-0.275, 9.775, 17.025], [8.394, 3.378, 16.217], [5.15, 7.672, 16.795], [3.702, 3.488, 14.557], [2.904, 6.178, 13.535], [8.394, 8.634, 18.883], [10.169, 5.122, 17.012], [0.37, 2.66, 16.386], [1.709, 9.48, 15.733], [3.556, 9.489, 17.163], [4.748, 5.944, 15.255], [6.468, 3.675, 14.378], [8.384, 10.072, 16.636], [8.43, 3.33, 18.654], [3.349, 4.133, 16.975], [8.415, 11.058, 18.51], [4.088, 10.313, 12.645], [4.946, 0.67, 18.804], [8.375, 0.996, 15.594], [1.356, 4.741, 15.009], [2.022, 2.973, 15.824], [4.98, 4.164, 15.735]]}, "run_times": ["melt and quench of 2 cells with the learned potential PET-MAD, 64 runs (168 atoms): 2,417 to 5,120 s each on 4 vCPUs (AMD EPYC, Intel Xeon).", "r²SCAN relaxation, 127 runs (168 atoms): 125 to 1,059 s each on 16 vCPUs (AMD EPYC, Intel Xeon).", "HSE06 single point, 4 runs (168 atoms): 414 to 1,059 s each on 16 vCPUs (AMD EPYC, Intel Xeon)."]}